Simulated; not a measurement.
{"formula": "CaEuAu2Ge2", "space_group": "Imm2", "property": "electric field gradients and quadrupole couplings", "method": {"name": "r²SCAN", "program": "dft", "known_error": "These runs use the DFT code's usual PAW data, as the ground state did."}, "notes": ["The gradients are for atoms at rest. Vzz is the tensor's principal value of largest size. A coupling is the size of eQVzz/h, for the isotope's tabulated quadrupole moment Q (Stone, IAEA, INDC(NDS)-0833, 2021).", "Spin–orbit coupling is left out, which can move the gradients at and beside Eu and Au. In our tests it moved some heavy elements' by next to nothing, and Bi's in Bi₂Se₃ by over half.", "We haven't compared a gradient at Eu with measurement, so the known error doesn't cover it.", "The gradients are those of the magnetic state, whose order, uneven filling of the orbitals or slight distortion can give a site a gradient or an asymmetry that the structure's symmetry forbids. Where it makes a site's atoms differ, the largest is given. An NQR line leaves out the hyperfine field of that order, which would split it.", "The remaining notes are on the crystal's structure and ground state.", "r²SCAN puts Eu's filled 4f levels too high, which narrows the gap of a compound of divalent Eu or closes it, and its volume can be 5% too small.", "r²SCAN can choose the wrong magnetic order in a metal."], "caution": "Some of these results are doubtful; see the notes after them.", "structure": {"cell": {"a": 4.556, "b": 7.245, "c": 7.874}, "sites": [["Ca", "2a", 0, 0, 0], ["Eu", "2b", 0, 0.5, 0.0671], ["Au", "4d", 0, 0.2243, 0.3688], ["Ge", "4d", 0, 0.311, 0.6986]], "relaxed_in": "r²SCAN", "starting_structure": "a calculated one, made by putting other elements into a structure from the Materials Project or the Crystallography Open Database and relaxing it with the learned potential PET-OMat"}, "values": {"sites": {"Ca": {"Vzz_1e21_V_per_m2": 0.96, "asymmetry": 0.8, "isotope": "43Ca", "quadrupole_coupling_size_MHz": 0.946, "highest_NQR_line_MHz": 0.189}, "Eu": {"Vzz_1e21_V_per_m2": 2.86, "asymmetry": 0.06, "isotope": "151Eu", "quadrupole_coupling_size_MHz": 62.5, "highest_NQR_line_MHz": 18.7}, "Au": {"Vzz_1e21_V_per_m2": 41.4, "asymmetry": 0.07, "Vzz_axis": "at 90° to its shortest bond (to Ge)", "isotope": "197Au", "quadrupole_coupling_size_MHz": 547, "highest_NQR_line_MHz": 274}, "Ge": {"Vzz_1e21_V_per_m2": 7.02, "asymmetry": 0.12, "isotope": "73Ge", "quadrupole_coupling_size_MHz": 33.3, "highest_NQR_line_MHz": 5.54}}}, "ground_state": {"method": "r²SCAN", "program": "dft", "energy_above_hull_meV_per_atom": 7, "magnetic_order": "ferromagnetic"}, "notes_on_the_results": {"notes": ["Among the atoms of Au, Vzz lies along 2 different directions.", "By Löwdin's projections in the DFT code, Au's d orbitals hold 9.60 electrons, and dxy + dx²−y² − (dxz + dyz)/2 − dz² is −0.05, with z along the axis of Vzz. These counts move charge from anions to cations, so they compare only between sites with like neighbours, and to about 0.03 electron. A positive imbalance makes Vzz more positive, but uneven p orbitals, which aren't counted, often outweigh it.", "The gradient at Au is less sure than the known error says. Those of linear gold(I) were 11 to 38% too small, and those of square-planar gold(III) up to 1.9 mm/s off, most of all where the measured one is near zero.", "At Ca, Eu and Ge, a coarser mesh of k-points may change the gradient by up to a quarter, or by 0.04 × 10²¹ V/m² where it is small.", "Where the asymmetry is near 1, Vzz's sign and axis say little."]}, "run_times": {"this_property": ["r²SCAN single point with electric field gradients (6 atoms, 3,456 k-points, spin-polarised): 3.0 min on 16 vCPUs (Intel Xeon).", "r²SCAN single point with electric field gradients on a coarser k-mesh as a check (6 atoms, 1,440 k-points, spin-polarised): 2.4 min on 4 vCPUs (Intel Xeon).", "r²SCAN single point (6 atoms, 1,024 k-points, spin-polarised): 42 s on 16 vCPUs (AMD EPYC).", "Together these used 69 vCPU-minutes."]}}